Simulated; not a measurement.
{"material": "amorphous Zr₅₅Cu₃₀Al₁₀Ni₅", "nominal_atomic_percent": {"Al": 10.0, "Cu": 30.0, "Ni": 5.0, "Zr": 55.0}, "how_its_cells_were_made": "The learned potential PET-MAD-S 1.6 cooled 6 melts of about 100 atoms (starting temperature 2100 to 2300 K) at 23 to 26 K/ps, with its pressure corrected to DFT's, to 45% of their starting temperature, and then to 300 K in a few ps. VASP, in r²SCAN at one k-point, without spin, then relaxed each glass's atoms and volume at 0 K. So fast a quench leaves more disorder than a real glass has, and the composition may really crystallise or unmix.", "cell": "Number 5 of 6. One cell's values scatter about the glass's.", "atoms_in_the_cell": {"Al": 10, "Cu": 30, "Ni": 5, "Zr": 55}, "structure": {"method": "A learned potential's quench, relaxed in r²SCAN by VASP.", "cubic_cell_side_angstrom": 12.259, "positions_angstrom": {"Al": [[9.96, 1.75, 10.21], [11.52, 3.86, 11.45], [11.22, 8.82, 6.27], [1.94, 7.69, 10.84], [4.61, 11.77, 0.51], [9.42, 8.27, 9.78], [1.62, 1.12, 8.24], [3.52, 3.97, 0.48], [6.79, 3.57, 7.92], [8.4, 1.36, 1.94]], "Cu": [[5.67, 1.64, 9.45], [10.06, 10.83, 7.81], [7.77, 2.75, 9.89], [9.74, 7.15, 7.43], [3.79, 3.24, 5.0], [5.63, 4.27, 6.01], [9.43, 2.68, 7.89], [1.62, 5.46, 7.95], [5.82, 8.35, 2.28], [10.97, 5.32, 3.64], [4.31, 8.0, 4.57], [0.97, 6.42, 3.34], [3.85, 0.35, 8.2], [9.54, 10.47, 5.45], [9.12, 10.04, 3.09], [4.03, 3.92, 2.82], [1.19, 3.07, 0.52], [7.97, 10.36, 9.79], [3.6, 9.07, 9.64], [3.8, 6.26, 11.76], [0.24, 0.86, 1.47], [5.85, 11.13, 6.94], [11.37, 0.66, 8.45], [10.3, 1.16, 0.3], [8.12, 7.86, 2.29], [11.48, 9.05, 8.7], [9.92, 0.64, 6.37], [1.54, 3.63, 6.31], [9.1, 2.64, 3.92], [5.89, 4.54, 1.45]], "Ni": [[10.37, 4.82, 7.5], [9.89, 4.14, 9.86], [7.9, 2.28, 6.1], [11.52, 9.85, 3.96], [0.47, 1.54, 3.8]], "Zr": [[12.08, 3.31, 8.53], [8.46, 3.54, 12.24], [6.67, 6.61, 0.28], [3.04, 10.8, 6.25], [7.76, 0.17, 4.72], [1.45, 8.62, 1.54], [11.22, 2.82, 5.52], [0.72, 5.84, 0.68], [8.5, 9.24, 0.03], [5.51, 4.25, 10.6], [7.94, 9.27, 7.39], [8.51, 5.15, 2.54], [9.76, 6.25, 12.13], [7.67, 0.3, 11.49], [7.98, 0.39, 8.28], [0.38, 1.08, 11.02], [0.06, 11.47, 6.35], [10.46, 11.15, 10.4], [1.47, 10.71, 9.4], [1.52, 8.56, 4.7], [3.25, 5.84, 5.71], [4.6, 8.7, 7.21], [1.55, 8.22, 7.7], [2.85, 1.47, 1.87], [11.67, 6.28, 9.46], [8.23, 5.7, 9.25], [3.78, 9.96, 2.7], [5.3, 11.15, 9.81], [6.95, 11.0, 1.94], [6.43, 6.55, 6.98], [5.48, 1.4, 6.43], [1.4, 3.88, 3.56], [10.91, 7.82, 2.4], [6.18, 6.19, 3.96], [2.05, 4.43, 10.38], [10.98, 10.9, 1.16], [4.04, 6.36, 8.91], [2.37, 1.23, 5.45], [1.28, 11.34, 3.36], [4.51, 8.93, 12.17], [3.72, 3.36, 8.02], [1.88, 10.97, 0.04], [12.05, 6.02, 5.97], [10.57, 0.18, 3.66], [8.57, 4.75, 5.68], [5.77, 2.02, 0.73], [3.33, 1.39, 10.87], [11.6, 8.55, 11.65], [3.63, 6.56, 2.26], [6.38, 8.08, 9.89], [6.35, 2.96, 3.77], [8.98, 7.71, 4.79], [11.03, 3.19, 2.03], [4.91, 0.16, 3.75], [6.41, 9.66, 4.71]]}}, "density": {"method": "The volume that VASP's r²SCAN gave after the learned potential's quench.", "known_error": "Against 31 measured amorphous metals it was 3% high on average, and its root-mean-square error in a change was 9%.", "g_per_cm3": 6.75}, "resistivity": {"method": "Calculated by the Kubo–Greenwood formula, in r²SCAN without spin, by our plane-wave PAW DFT code, at 500 eV on a shifted 3×3×3 mesh. The formula's delta function is broadened to a half-width of 0.1 eV at 1/e of its height. The conductivity is averaged over the axes. The structure is VASP's relaxed one, with no thermal motion, so the temperature enters only by the Fermi function. Spin–orbit coupling, localisation beyond the cell, and a real sample's impurities, voids and surfaces are left out.", "known_error": "It narrowly missed our bar on 93 measured amorphous metals with under 40% of Mn, Fe and Co. It was about 10% low on average, and the root-mean-square error of the logarithm was 26% (32% among films), against 53% for one constant. By a split made afterwards, the 71 that are based on transition metals give 21% against 28%, with 83% of clearly different pairs in the right order, where our bar is 85%. All ten that measure over 300 µΩ cm came out at 0.4 to 0.7 of that. Only one of the 93 held nitrogen, and none was a boride or phosphide of an early transition metal.", "cautions": ["Some of these results are doubtful; see the notes after them."], "at_300_k_microohm_cm": 184.0, "at_other_broadenings_microohm_cm": {"0.05 eV": 200.0, "0.2 eV": 174.0, "0.4 eV": 161.0}, "notes_on_the_results": {"cautions": ["In this cell, the program found no broadening at which the conductivity is level at 300 K.", "Among the checked alloys that were calculated at 100 to 200 µΩ cm, one constant did as well as this method (22%), so a small difference from another such alloy may not be real."]}}, "density_of_states": {"method": "Our sums over the same levels, in r²SCAN without spin, by our plane-wave PAW DFT code, each broadened by exp(−x²/s²) with s = 0.15 eV, and counting both spins.", "known_error": "It wasn't checked against measurements. A measured Sommerfeld coefficient is larger than the bare one, by the electrons' coupling to vibrations and spins.", "at_the_fermi_level_per_ev_and_atom": 0.8}, "run_times": ["r²SCAN ground state and Kubo–Greenwood sums in our DFT code (100 atoms): 242 s on 16 vCPUs (AMD EPYC)."]}